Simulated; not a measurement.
{"formula": "MgMn4O4F6", "space_group": "P1", "property": "magnetic ground state among collinear orders", "method": {"name": "r²SCAN+U (U = 1.7 eV on Mn)", "program": "dft", "known_error": "On oxides and halides with a U in our tests, it told rightly whether a magnet has a net moment or is an antiferromagnet in 158 of 184, missed measured ordered moments by 0.3 μB on average, and gave an order to 10 of 11 that really have none. Its competing phases and elements may have used any of our builds. Put on one zero, their energies agreed within 0.13 meV per atom in nine of ten, but about one magnetic run in fifty ended in another state."}, "notes": ["The moments are spins alone, and a site's is that within a sphere whose radius is about 0.4 of its atom's shortest bond.", "A label such as Mn1 counts that element's sites, in the structure's order.", "In our tests on five chlorides and bromides, the gap in r²SCAN with a U was up to 1.5 eV too narrow. We have tested no fluoride, whose gap may be several eV too narrow."], "caution": "Some of these results are doubtful; see the notes after them.", "structure": {"cell": {"a": 4.977, "b": 5.905, "c": 6.784, "alpha": 72.93, "beta": 89.76, "gamma": 65.77}, "sites": [["Mg", "1a", 0, 0, 0], ["Mn", "1a", 0.2578, 0.4744, 0.9819], ["Mn", "1a", 0.3041, 0.4803, 0.4841], ["Mn", "1a", 0.6622, 0.6992, 0.2426], ["Mn", "1a", 0.6842, 0.7319, 0.7242], ["O", "1a", 0.0923, 0.5078, 0.7215], ["O", "1a", 0.4051, 0.5473, 0.2059], ["O", "1a", 0.5215, 0.6772, 0.5013], ["O", "1a", 0.8516, 0.7154, 0.9873], ["F", "1a", 0.0512, 0.3588, 0.3924], ["F", "1a", 0.2827, 0.8577, 0.8132], ["F", "1a", 0.2929, 0.0941, 0.0959], ["F", "1a", 0.622, 0.1072, 0.6168], ["F", "1a", 0.6622, 0.3347, 0.9146], ["F", "1a", 0.8779, 0.8903, 0.2832]], "relaxed_in": "r²SCAN+U (U = 1.7 eV on Mn)", "starting_structure": "a calculated one from the Materials Project"}, "values": {"magnetic_order": "ferrimagnetic", "kind_of_order_is_decided_in_this_method": true, "net_moment_μB_per_formula_unit": 0.0, "site_moments_μB": {"Mn1": 3.32, "Mn2": 3.28, "Mn3": -3.31, "Mn4": -3.31, "F1": -0.04}, "list_of_orders": [{"order": "the ground state's order (spins opposed in all of the Mn2–Mn3 pairs at 2.88 Å, all of the Mn1–Mn4 pairs at 2.93 Å, all of the Mn2–Mn3 pairs at 3.15 Å, all of the Mn2–Mn4 pairs at 3.49 Å, all of the Mn1–Mn3 pairs at 3.56 Å and all of the Mn2–Mn4 pairs at 3.82 Å)", "energy_meV_per_magnetic_atom": -23}, {"order": "spins opposed in all of the Mn2–Mn3 pairs at 2.88 Å, all of the Mn1–Mn4 pairs at 2.93 Å, none of the Mn2–Mn3 pairs at 3.15 Å, all of the Mn2–Mn4 pairs at 3.49 Å, all of the Mn1–Mn3 pairs at 3.56 Å and all of the Mn2–Mn4 pairs at 3.82 Å", "energy_meV_per_magnetic_atom": -22}, {"order": "spins opposed in all of the Mn2–Mn3 pairs at 2.88 Å, all of the Mn1–Mn4 pairs at 2.93 Å, none of the Mn2–Mn3 pairs at 3.15 Å, none of the Mn2–Mn4 pairs at 3.49 Å, all of the Mn1–Mn3 pairs at 3.56 Å and all of the Mn2–Mn4 pairs at 3.82 Å", "energy_meV_per_magnetic_atom": -19.7}, {"order": "parallel spins", "energy_meV_per_magnetic_atom": 0}]}, "ground_state": {"method": "r²SCAN+U", "program": "dft", "energy_above_hull_meV_per_atom": 75}, "notes_on_the_results": {"notes": ["By their coarse meshes of k-points, the list's energies can be several meV off.", "Learned potentials relaxed some other structures of this formula and put them higher, and DFT didn't calculate them, so one may still be lower.", "Its opposed Mn moments are equal, as in an antiferromagnet, and it counts as ferrimagnetic only because no symmetry relates their sites. Spins are opposed in all of the Mn2–Mn3 pairs at 2.86 Å and in all of the Mn1–Mn4 pairs at 2.90 Å. The pairs that F bridges at over 140° are Mn–F–Mn at 3.83 Å (143°), all opposed.", "This is the lowest state found from 34 collinear starts. The list's distances and energies, per Mn, are from rougher runs with fewer k-points, on the structure relaxed from parallel spins. With the two compared states relaxed and with the full k-points, this state lies 28 meV per Mn below parallel spins. The list leaves out further states, from −19.6 up.", "The electrons with a U may settle in several states, and this is the lowest that a search found in this cell."]}}